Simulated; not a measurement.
{"formula": "Sc2TeO6", "space_group": "P4_2/mnm", "property": "point defect", "of": {"defect": "Zr on Sc's site"}, "method": {"name": "HSE06 supercell at one k-point, with the atoms held where r²SCAN left them after a search in PBEsol, and corrected for its size", "program": "VASP 6.6.1, with our DFT code for the band gap and the permittivities, and pydefect 0.10.1 for the correction"}, "notes": ["Charges from +1 to −1 were calculated, in a supercell of 72 atoms whose images lie 9.5 Å apart. There, at one mean-value k-point, away from Γ, VASP relaxed eleven defect structures with PBEsol, and then, with r²SCAN, the best at each charge that the defect held. A relaxation stops, often at its first step in the second functional, once it is predicted to gain under 4 meV more in the first or 8 meV in the second, and that gain is counted. One that runs out of steps may have up to 50 meV left. The size correction (after Kumagai and Oba) uses a static permittivity of 14.7 to 15.6 by axis.", "Where Zr has a partly filled d or f shell, its levels are less sure, since its structures and spins come from semilocal functionals, and a hybrid too can misplace such a shell.", "Each charge's spin was chosen at a k-point that splits degenerate levels, and in PBEsol unless another came close there, so a higher one may be the true one. Only the nearest neighbours are listed, so longer bonds may be left out.", "The remaining notes are on the crystal's structure and ground state.", "The gap in r²SCAN is typically 20 to 30% too narrow, by our tests."], "caution": "Some of these results are doubtful; see the notes after them.", "structure": {"cell": {"a": 4.739, "c": 9.46}, "sites": [["Sc", "4e", 0, 0, 0.3351], ["Te", "2a", 0, 0, 0], ["O", "4f", 0.2889, 0.2889, 0], ["O", "8j", 0.3117, 0.3117, 0.3463]], "relaxed_in": "r²SCAN", "starting_structure": "a calculated one from the Alexandria database"}, "values": {"host_band_gap_eV": 4.35, "stable_charges": null, "transition_levels": [{"charges": "+1/-1", "above_valence_band_eV": null, "below_conduction_band_eV": null}]}, "ground_state": {"method": "r²SCAN", "program": "our DFT code", "energy_above_hull_meV_per_atom": 11, "magnetic_order": "none"}, "notes_on_the_results": {"notes": ["VASP then ran HSE06 on four of the defect's structures and on the perfect cell, with the atoms held. Those are the states that were stable in r²SCAN or might become so, with any other spin that lay lowest in PBEsol but that neither of the two could hold, and the hybrid hasn't tested any other charge. The valence-band top is the perfect cell's highest level, moved by r²SCAN's step from its k-point to the true top, and the gap of 4.3 eV is HSE06's by our DFT code. These values leave out spin–orbit coupling, which hardly changes the ground state's gap.", "The study in r²SCAN has these doubts. At a charge of −1, but for the move of the conduction-band bottom to HSE06's, electrons are bound hardly more deeply than in the perfect crystal, if at all, and may lie on the host. So that charge isn't counted. Whether a charge more negative than +1 is stable isn't known, since that turns on an energy that this method can't give. The hybrid ran only on its structures, so a level beside a charge of −1 isn't settled here either.", "As the Fermi level rises through the gap, the defect's charge seems to go from +1 to −1. (+1/−1) isn't settled, and came out 3.12 eV above the valence-band top and 1.22 eV below the conduction-band bottom. It takes more than one electron at once (negative U), and there the charge 0 lies 0.34 eV higher.", "Counting from the valence-band top, the study from r²SCAN's energies, in the same gap, has (+1/−1) at 3.15 eV. Not all of that study's levels are settled.", "At a charge of +1, it has 6 O at 2.08 to 2.13 Å, where Sc had 6 O at 2.09 to 2.13 Å. At a charge of −1, it has 6 O at 1.98 to 2.16 Å, where Sc had 6 O at 2.09 to 2.13 Å.", "HSE06 often makes so wide a gap too narrow, by a few tenths of an eV or, in the widest, by over 2 eV, so levels may lie further from one edge or both than is given, and one just inside the true gap may be missed.", "The remaining notes are on the crystal's structure and ground state.", "The crystal lies 11 meV per atom above another structure of this formula, one from the Materials Project in space group P321."], "on_the_method": {"known_error": "Twenty donors' levels were 0.13 eV from measured ones on average, but the eight deeper than 0.1 eV were 0.3 off and the worst 1.2."}}, "run_times": {"this_property": ["Our DFT code, r²SCAN single point (18 atoms, 75 k-points): 12 s on 4 vCPUs (Intel Xeon).", "Our DFT code, HSE06 single point with band energies (18 atoms, 32 k-points, bands at 1 k-point): 21 s on 16 vCPUs (AMD EPYC).", "Our DFT code, r²SCAN single point with band energies (18 atoms, 108 k-points, bands at 4 k-points): 21 s on 4 vCPUs (Intel Xeon).", "Our DFT code, r²SCAN DFPT Γ-point phonons, permittivity and Born charges with their ground state (18 atoms, 75 k-points, further k-points of its own for the field's response): 21 s on 16 vCPUs (AMD EPYC).", "pydefect, finite-size charge corrections, 20 runs: 2 to 3 s each on 4 vCPUs (AMD EPYC), summing to 46 s.", "Its runs, timed or not, include those on the perfect crystal, and the semilocal search for the defect's structures."]}}